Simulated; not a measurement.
{"compound": "Cu2(C15H28N3)2", "formula": "C30H56Cu2N6", "g_per_mol": 627.9, "ligands_with_charges_guessed_from_their_bond_lengths": {"C15H28N3": "CN(C)C(=NC1CCCCC1)[N-]C1CCCCC1, bound by 2 N to 2 metal atoms"}, "crystal": "The start is a measured structure (at 150 K, Alexander M. Willcocks et al., 2012, doi:10.1021/ic201602m; COD 4327780). As it's used here, it's in P-1 and is made of molecules, with 2 C30H56Cu2N6 in a primitive cell.", "method": "Plane-wave PAW DFT in VASP 6.6.1, at 520 eV, without spin–orbit coupling. rev-vdW-DF2 relaxed the crystal, with its cell and in its starting symmetry unless a mode at Γ proved clearly unstable, and the free molecule. r²SCAN-D4, r²SCAN+rVV10 and, in all but the dearest crystals, PBE0-D4 are single points on those structures. The compound is taken to stay this crystal and to evaporate whole: melting, other crystal forms, the loss of a ligand and decomposition weren't calculated, so a value doesn't show that it can be sublimed. Each molecule is in a cube that keeps it over 9 Å from its images, with a dipole correction. The crystal's k-mesh is 2×2×1 for its energies, in a primitive cell of 10.3×11.3×15.9 Å, and repeats over at least 10.5 Å for its relaxation. PBE0's exact exchange is cut off at 7 Å in both phases. No other size of molecule was tried in the vapour. Its vibrations weren't calculated, so it has no vapour pressure, and the crystal's stability is untested.", "known_errors": ["In a check against measurements, rev-vdW-DF2 met our marks for enthalpies and temperatures, but missed our mark for changes between like compounds. They're mostly halides, carbonyls, cyclopentadienyls and β-diketonates, with no amide or alkoxide. Some vibrations, single points and gases' shapes were redone after its first scores.", "On 69 measured crystals the enthalpy's mean error was 13% in rev-vdW-DF2, 13% in r²SCAN-D4, 19% in r²SCAN+rVV10 and 11% in PBE0-D4, with biases of +8%, +3%, +17% and +3%. Part of that is the measurements', as two of one compound differ by 13% on average, in the 39 that have several. In rev-vdW-DF2 the change between 92 like pairs was off by 14 kJ/mol (81% of its mean size), with the right sign in 40 of the 53 changes of 10 kJ/mol or more.", "On 29, the kelvins at which a measured pressure is reached were off by 8%, 12%, 8% and 12%, in that order of methods, and the pressures by a mean 1.0, 1.6, 1.0 and 1.7 powers of ten. For the 16 metal-organics, hypothetical packings included, log10 of the calculated pressure over the measured one averaged +1.2, +1.9, +0.1 and +2.4, and 9 M(acac)3's entropies of sublimation were 12 to 20% too high, which r²SCAN+rVV10's high enthalpies offset.", "Hypothetical packings were off by 24% in 25 enthalpies and 15% in 6 temperatures, in rev-vdW-DF2. The worst temperature, ZrBr4's, was off by -44%.", "A second DFT program, our DFT code, repeated 44 early crystals' static energies on the same structures. It differed by a mean 1.5% in r²SCAN+rVV10, but was always lower in rev-vdW-DF2: by 4 to 7% for compounds with carbon, and by up to 18% for halides.", "In small crystals, 680 eV (six tested) or finer grids (five) moved the static energies by 0.6% at most. Another 3 Å on the least vacuum and the mesh's least repeat (eleven) moved them by up to 0.3%, or 2% in SbI3. A larger cell for the vibrations moved six crystals' entropies by up to 1.6%, and their lowest optical modes by up to 7%, but in 39 whose first cell had forces of over 0.04 eV/Å it moved the entropy by up to 6%, and in 17 of those a low mode by 10 to 58%. ", "For a random 30 early molecules of over 35 atoms, a longer search of the gas's shapes, from another seed, gained at most 0.6 kJ/mol (0.3% of the static energy). "], "spin": {"net_unpaired_electrons": "0", "about": "No other spin of the crystal's own molecule was calculated. The monomer's spin was chosen separately."}, "sublimation": [{"change": "Cu2(C15H28N3)2, crystal → Cu2(C15H28N3)2, gas", "static_energy_kJ_per_mol": {"rev-vdW-DF2": 193.6, "r²SCAN-D4": 170.5, "r²SCAN+rVV10": 199.3, "PBE0-D4": 162.1, "range": "37.2 kJ/mol, 21% of their mean size"}, "enthalpy_at_298_K_kJ_per_mol_guessed_as_2RT_less": {"rev-vdW-DF2": 188.7, "r²SCAN-D4": 165.6, "r²SCAN+rVV10": 194.3, "PBE0-D4": 157.2, "range": "37.1 kJ/mol, 21% of their mean size"}}, {"change": "1/2 Cu2(C15H28N3)2, crystal → CuC15H28N3 (the monomer), gas", "static_energy_kJ_per_mol": {"rev-vdW-DF2": 323.9, "r²SCAN-D4": 328.8, "r²SCAN+rVV10": 345.1, "PBE0-D4": 304.1, "range": "41.0 kJ/mol, 13% of their mean size"}, "enthalpy_at_298_K_kJ_per_mol_guessed_as_2RT_less": {"rev-vdW-DF2": 318.9, "r²SCAN-D4": 323.8, "r²SCAN+rVV10": 340.1, "PBE0-D4": 299.2, "range": "40.9 kJ/mol, 13% of their mean size"}}], "parts_of_the_first_static_energy_kJ_per_mol": {"parting_the_rigid_molecules_in_rev-vdW-DF2": 203.5, "their_relaxing_in_the_gas_in_rev-vdW-DF2": -9.9, "the_D4_term_of_r²SCAN-D4": 127.7, "the_D4_term_of_PBE0-D4": 200.0}, "in_rev-vdW-DF2": {"mean_bonds_Å": {"measured": {"Cu–N": 1.877, "Cu to Cu (bridged, and perhaps no bond)": 2.44}, "relaxed_crystal": {"Cu–N": 1.876, "Cu to Cu (bridged, and perhaps no bond)": 2.425}, "gas": {"Cu–N": 1.871, "Cu to Cu (bridged, and perhaps no bond)": 2.422}}, "crystal": {"density_g_per_cm3": 1.325, "short_contacts_between_molecules_Å": {"H···H": 2.12, "C···H": 2.77, "C···C": 3.58, "Cu···C": 3.91}, "space_group": "P-1", "hall_symbol": "-P 1", "cell_Å_and_degrees": [10.328, 11.28, 15.944, 97.097, 107.451, 112.647], "fractional_sites": "Cu 0.8677 0.8977 0.7491; Cu 0.8984 0.7060 0.6894; N 0.5669 0.7266 0.4860; N 0.1972 0.8739 0.9520; N 0.6865 0.8267 0.6461; N 0.7862 0.7102 0.5741; N 0.0538 0.9480 0.8446; N 0.0068 0.7234 0.8117; C 0.6814 0.7553 0.5698; C 0.0843 0.8480 0.8683; C 0.5188 0.8252 0.4581; C 0.5013 0.6022 0.4159; C 0.2996 0.8127 0.9631; C 0.2215 0.9667 0.0331; C 0.3802 0.8776 0.7658; C 0.0855 0.7188 0.4327; C 0.3092 0.3602 0.8511; C 0.7539 0.3269 0.8240; C 0.3625 0.7369 0.7326; C 0.4272 0.9634 0.7029; C 0.9305 0.5972 0.3988; C 0.0737 0.8471 0.4631; C 0.2939 0.3296 0.9396; C 0.3223 0.2486 0.7943; C 0.9112 0.3630 0.8213; C 0.7563 0.4431 0.8863; C 0.5054 0.7396 0.7209; C 0.5685 0.9641 0.6901; C 0.8605 0.5879 0.4714; C 0.0024 0.8371 0.5350; C 0.1623 0.1924 0.9211; C 0.1909 0.1127 0.7772; C 0.9682 0.4907 0.7909; C 0.8089 0.5690 0.8537; C 0.5479 0.8226 0.6552; C 0.8465 0.7152 0.5014; C 0.1798 0.0813 0.8668; C 0.9663 0.6079 0.8492; H 0.5841 0.9199 0.5121; H 0.3965 0.7925 0.4429; H 0.5394 0.8431 0.3955; H 0.5429 0.5335 0.4432; H 0.5295 0.6173 0.3549; H 0.3762 0.5543 0.3934; H 0.2772 0.7518 0.8965; H 0.4188 0.8908 0.9913; H 0.2876 0.7488 0.0103; H 0.2356 0.9223 0.0912; H 0.1225 0.9866 0.0222; H 0.3237 0.0632 0.0527; H 0.4672 0.9257 0.8359; H 0.2728 0.8717 0.7694; H 0.1653 0.7061 0.4911; H 0.1325 0.7254 0.3788; H 0.2076 0.3695 0.8104; H 0.4078 0.4574 0.8663; H 0.7147 0.2354 0.8467; H 0.6713 0.3041 0.7541; H 0.2656 0.6862 0.6662; H 0.3332 0.6764 0.7796; H 0.3327 0.9236 0.6354; H 0.4470 0.0664 0.7302; H 0.9407 0.5053 0.3783; H 0.8533 0.6048 0.3365; H 0.0032 0.8644 0.4029; H 0.1860 0.9347 0.4898; H 0.2786 0.4083 0.9779; H 0.4010 0.3319 0.9842; H 0.4304 0.2461 0.8311; H 0.3263 0.2683 0.7287; H 0.9092 0.2799 0.7755; H 0.9912 0.3775 0.8904; H 0.6437 0.4176 0.8892; H 0.8350 0.4625 0.9569; H 0.6027 0.7838 0.7875; H 0.4895 0.6374 0.6950; H 0.5993 0.0238 0.6430; H 0.6676 0.0121 0.7558; H 0.7483 0.5002 0.4463; H 0.9329 0.5740 0.5327; H 0.9904 0.9282 0.5557; H 0.0766 0.8273 0.5977; H 0.1543 0.1727 0.9858; H 0.0534 0.1905 0.8805; H 0.2010 0.0322 0.7370; H 0.0818 0.1109 0.7365; H 0.8950 0.4731 0.7191; H 0.0838 0.5190 0.7919; H 0.8126 0.6541 0.8985; H 0.7276 0.5523 0.7845; H 0.4516 0.7737 0.5883; H 0.7712 0.7285 0.4411; H 0.2878 0.0808 0.9071; H 0.0473 0.6327 0.9199"}, "gas": {"Cu2(C15H28N3)2": {"search": "The learned potential OrbMol-v2 relaxed 40 shaken starts, with any groups turned, and no other isomer tried. DFT relaxed the shape that it has in the crystal's start, and the potential's lowest. They ended within 0.3 kJ/mol.", "ligand_atoms_at_bonding_distance": "Cu has 2 N (×2)", "dipole_D": 0.0, "structure_Å": "Cu -1.206 -0.045 -0.105; Cu 1.206 0.045 0.105; N -0.181 3.865 0.409; N 0.181 -3.865 -0.409; N -1.157 1.817 -0.279; N 0.987 1.818 0.664; N -1.049 -1.900 0.087; N 1.220 -1.735 -0.472; C -0.116 2.477 0.262; C 0.116 -2.477 -0.262; C -1.371 4.528 0.896; C 0.937 4.722 0.083; C -0.853 -4.612 -1.090; C 1.287 -4.638 0.111; C -3.912 2.277 -3.567; C 3.719 1.834 4.002; C -4.289 -2.586 2.851; C 4.482 -1.525 -3.287; C -2.424 2.538 -3.819; C -4.334 2.798 -2.190; C 4.077 2.668 2.769; C 2.216 1.897 4.288; C -4.426 -3.128 1.425; C -2.851 -2.737 3.358; C 4.682 -2.338 -2.004; C 3.059 -1.699 -3.828; C -1.562 1.936 -2.705; C -3.466 2.200 -1.079; C 3.258 2.237 1.549; C 1.403 1.464 3.065; C -3.426 -2.460 0.477; C -1.858 -2.065 2.407; C 3.634 -1.978 -0.947; C 2.017 -1.335 -2.767; C -1.974 2.457 -1.317; C 1.751 2.300 1.821; C -1.984 -2.606 0.972; C 2.207 -2.151 -1.476; H -1.820 5.202 0.141; H -1.126 5.140 1.786; H -2.118 3.777 1.183; H 1.747 4.120 -0.346; H 1.330 5.263 0.968; H 0.628 5.481 -0.661; H -1.593 -3.917 -1.507; H -0.413 -5.198 -1.921; H -1.375 -5.323 -0.420; H 1.866 -5.142 -0.689; H 0.911 -5.423 0.796; H 1.964 -3.980 0.670; H -4.101 1.188 -3.615; H -4.524 2.741 -4.358; H 4.009 0.781 3.823; H 4.294 2.176 4.879; H -4.564 -1.515 2.859; H -4.993 -3.100 3.528; H 5.223 -1.818 -4.048; H 4.656 -0.455 -3.067; H -2.250 3.631 -3.867; H -2.119 2.130 -4.797; H -4.238 3.901 -2.175; H -5.397 2.574 -2.002; H 5.155 2.587 2.548; H 3.880 3.736 2.984; H 1.943 2.935 4.562; H 1.960 1.267 5.157; H -5.455 -2.983 1.055; H -4.247 -4.221 1.435; H -2.608 -3.814 3.443; H -2.752 -2.314 4.372; H 5.697 -2.179 -1.601; H 4.606 -3.416 -2.243; H 2.912 -1.084 -4.732; H 2.916 -2.752 -4.138; H -1.665 0.833 -2.701; H -0.491 2.151 -2.868; H -3.759 2.597 -0.091; H -3.618 1.103 -1.032; H 3.503 2.858 0.669; H 3.510 1.193 1.275; H 0.318 1.540 3.259; H 1.607 0.400 2.831; H -3.514 -2.871 -0.543; H -3.649 -1.377 0.398; H -0.818 -2.201 2.754; H -2.040 -0.972 2.377; H 3.757 -0.920 -0.641; H 3.769 -2.584 -0.034; H 0.991 -1.491 -3.145; H 2.098 -0.261 -2.508; H -1.803 3.550 -1.319; H 1.479 3.347 2.049; H -1.734 -3.683 1.010; H 2.057 -3.214 -1.741"}, "CuC15H28N3 (the monomer)": {"search": "The learned potential OrbMol-v2 relaxed 48 shaken starts, with its groups turned and its ligands swung about the metal. DFT relaxed the shape that it has in the crystal's start, and the potential's lowest. They ended within 0.3 kJ/mol. The potential then pulled loose donor atoms onto the metal, and searched again if that helped. DFT relaxed the result, which gained under 0.3 kJ/mol, if anything.", "net_unpaired_electrons": 0, "ligand_atoms_at_bonding_distance": "Cu has 2 N", "dipole_D": 1.28, "structure_Å": "Cu 0.805 0.864 1.372; N 1.066 0.340 -0.533; N -0.604 -1.121 -1.473; N -0.669 -0.336 0.782; C -0.073 -0.379 -0.427; C -2.032 -1.147 -1.730; C 0.231 -1.697 -2.505; C 2.052 3.543 -3.246; C -2.570 -2.912 3.660; C 3.172 2.662 -2.684; C 0.803 2.712 -3.552; C -3.453 -2.161 2.660; C -1.277 -3.394 2.996; C 2.700 1.879 -1.457; C 0.338 1.933 -2.318; C -2.694 -1.002 2.007; C -0.523 -2.232 2.342; C 1.455 1.038 -1.754; C -1.399 -1.468 1.334; H -2.553 -0.543 -0.978; H -2.245 -0.719 -2.730; H -2.438 -2.175 -1.710; H -0.147 -2.705 -2.753; H 1.260 -1.793 -2.136; H 0.236 -1.100 -3.439; H 2.394 4.073 -4.151; H 1.795 4.321 -2.502; H -2.316 -2.235 4.498; H -3.119 -3.763 4.096; H 4.052 3.275 -2.427; H 3.503 1.953 -3.467; H -0.011 3.359 -3.923; H 1.033 2.001 -4.368; H -4.365 -1.788 3.155; H -3.789 -2.866 1.875; H -1.526 -4.149 2.225; H -0.630 -3.901 3.731; H 2.446 2.579 -0.636; H 3.496 1.220 -1.072; H -0.549 1.322 -2.559; H 0.031 2.636 -1.520; H -3.329 -0.482 1.269; H -2.426 -0.248 2.772; H 0.388 -2.588 1.830; H -0.194 -1.511 3.115; H 1.745 0.319 -2.550; H -1.660 -2.184 0.528"}}}, "run_times": ["r²SCAN single point on a molecule, to choose its spin, in VASP (94 atoms): 95 s on 32 vCPUs (AMD EPYC).", "rev-vdW-DF2 relaxation of a crystal and its cell in VASP (188 atoms): 1,651 s on 16 vCPUs (AMD EPYC).", "single points on a crystal, up to r²SCAN+rVV10, in VASP (188 atoms): 1,625 s on 16 vCPUs (AMD EPYC).", "single points on a crystal, up to PBE0, in VASP (188 atoms): 7,185 s on 32 vCPUs (Intel Xeon).", "rev-vdW-DF2 single point on a molecule in its crystal's shape, in VASP (94 atoms): 247 s on 32 vCPUs (AMD EPYC).", "a search of a molecule's shapes, with the learned potential OrbMol-v2, 4 runs (47 to 94 atoms): 64 to 354 s each on 8 vCPUs (AMD EPYC, Intel Xeon).", "rev-vdW-DF2 relaxation of a molecule in VASP, 2 runs (94 atoms): 945 to 1,463 s each on 32 vCPUs (AMD EPYC).", "single points on a molecule, up to r²SCAN+rVV10, in VASP (94 atoms): 988 s on 32 vCPUs (AMD EPYC).", "single points on a molecule, up to PBE0, in VASP (94 atoms): 1,556 s on 32 vCPUs (AMD EPYC).", "r²SCAN single point on a molecule, to choose its spin, in VASP, 2 runs (47 atoms): 86 to 130 s each on 16 vCPUs (AMD EPYC, Intel Xeon).", "rev-vdW-DF2 relaxation of a molecule in VASP, 3 runs (47 atoms): 875 to 1,764 s each on 16 vCPUs (AMD EPYC, Intel Xeon).", "single points on a molecule, up to r²SCAN+rVV10, in VASP (47 atoms): 361 s on 16 vCPUs (AMD EPYC).", "single points on a molecule, up to PBE0, in VASP (47 atoms): 301 s on 16 vCPUs (AMD EPYC)."]}